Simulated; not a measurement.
{"formula": "YCuS2", "space_group": "Pnma", "property": "effective masses", "method": {"name": "r²SCAN without spin–orbit coupling or phonons, as the bare bands' conductivity masses, averaged over each edge's carriers at 300 K", "program": "The DFT code and BoltzTraP2 26.3.1", "known_error": "In our tests against HSE06 with spin–orbit coupling, r²SCAN's mean masses were 8% off for the electrons of 12 semiconductors and 13% off for the holes of nine, which were mostly too light."}, "notes": ["A carrier's mass is the harmonic mean over directions.", "The distance to the next band is the least at one k-point, among the states within 0.1 eV of the edge.", "Coordinates of k are in the reciprocal axes of the conventional cell.", "The remaining notes are on the crystal's structure and ground state.", "r²SCAN puts Cu's and Ag's filled d levels too high, so such a compound's gap is typically 0.6 to 1.1 eV too narrow, and can close."], "values": {"electron_mass_mₑ": 0.93, "electron_masses_by_direction_mₑ": {"along b": 0.37, "along c": 3.2, "along a": 4.6}, "electron_density_of_states_mass_mₑ": 2.7, "effective_density_of_conduction_states_at_300_K_per_cm3": 1.1e+20, "conduction_bottom_at": "near k = (0, 0, 0.3)", "distance_to_the_next_conduction_band_eV": 0.0, "hole_mass_mₑ": 1.4, "hole_masses_by_direction_mₑ": {"along b": 0.88, "along c": 1.4, "along a": 2.7}, "hole_density_of_states_mass_mₑ": 1.3, "effective_density_of_valence_states_at_300_K_per_cm3": 3.7e+19, "valence_top_at": "Γ", "distance_to_the_next_valence_band_eV": 0.0}, "structure": {"cell": {"a": 13.449, "b": 3.947, "c": 6.245}, "sites": [["Y", "4c", 0.1344, 0.25, 0.0023], ["Cu", "4c", 0.4564, 0.25, 0.1214], ["S", "4c", 0.2978, 0.25, 0.2562], ["S", "4c", 0.4612, 0.25, 0.7461]], "relaxed_in": "r²SCAN", "starting_structure": "a measured one from the Crystallography Open Database"}, "ground_state": {"method": "r²SCAN", "program": "dft", "energy_above_hull_meV_per_atom": 0, "magnetic_order": "none"}, "run_times": {"this_property": ["r²SCAN single point with band energies, 6 runs (16 atoms, 30 k-points): from 6 s (bands at 42 k-points) to 47 s (bands at 320 k-points) on 16 vCPUs (AMD EPYC), summing to 2.6 min.", "r²SCAN single point with band energies (16 atoms, 30 k-points, bands at 1 k-point): 13 s on 4 vCPUs (Intel Xeon).", "BoltzTraP2, band interpolation and Boltzmann transport (16 atoms, 10 bands, 733 irreducible k-points): 17 s on 4 vCPUs (Intel Xeon).", "Together these used 43 vCPU-minutes."]}}